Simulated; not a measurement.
{"material": "amorphous SiO₂/largely crystalline HfO₂ with an oxide layer of 75% Ti and 25% Ho", "family": "dipole layers between amorphous silica and largely crystalline hafnia", "design": {"dopant": "Ho", "codopant": "Ti", "share": 75}, "added_cations_1e14_per_cm2": {"Ho": 1.81, "Ti": 5.44}, "method": "Learned potentials made this structure. NEP89 quenched the two films, and PET-MAD relaxed them, and then, with every mass set to 25 u, melted the middle of the stack at 5000 K, held it at 3200 K for 4.5 ps, cooled it to 1400 K in 9 ps and then to 100 K, and relaxed it. r²SCAN in our DFT code at 500 eV (PAW, Γ point, dipole correction) then relaxed it for up to 12 steps, towards 0.12 eV/Å. Atoms tagged 0 stayed where the potentials put them, and those tagged 2 moved as one body. The undoped stacks' and crystalline oxides' values were calculated beforehand in our DFT code, with the same PAW files. A threshold shift is the vacuum step of a blank, which is the same stack with a layer of HfO₂, less this stack's. The learned potential is poor for open 4f shells, so it melted Y in place of Ho, and only the DFT relaxation tells the two apart. There Ho is trivalent, with its 4f electrons held in the core, so their levels are left out of the gap.", "check_against_measurements": "This method missed its check: for six elements, differences between mean shifts were 0.32 V off, where 0.25 was allowed and predicting no change gives 0.44. That supports a large change's direction, and not its size. The other quantities are unchecked. No measured shift was compared for Ho. Measured with Ti alone, in other stacks: about +0.25 V for 1 nm of its oxide (Maeng et al., Applied Physics Letters 96, 082905, 2010).", "limits": "There is no silicon channel, gate metal or fixed charge, and the layer was put at the interface by hand. The potentials have no explicit long-range electrostatics. PET-MAD's energies favour large dipoles more than r²SCAN's do, so it probably exaggerates differences between layers. The slab's free faces can set its gap. The melt's height is fixed by an assumed volume for each oxide, which the added thickness mostly repeats.", "note": "This is one small glass. Its step scatters from glass to glass by 0.6 to 1.2 V, depending on the layer, so only the mean of many is a prediction. A state's shares are as our DFT code divides it among the atoms, and another division would give other shares.", "caution": "Some of these results are doubtful; see the notes after them.", "zero_of_the_shifts": "The blank only adds HfO₂ to HfO₂, which should shift nothing, yet its vacuum step lies 0.26 ± 0.05 V from that of the stack with no layer, for an unknown cause. So the zero of these shifts is unsure by about that much, and those from the blank were mostly more negative than the measured ones. This layer's mean shift is negative from the blank and positive from the stack with no layer, so the calculation doesn't show which way it moves a threshold.", "threshold_shift_of_all_cells_V": {"mean": -0.212, "standard_error": 0.063, "cells": 127, "mean_from_the_stack_with_no_layer": 0.057}, "r2SCAN": {"vacuum_step_hafnia_less_silica_eV": -1.565, "slab_gap_eV": 3.465, "highest_filled_state_shares": {"Si": 0.02, "O": 0.94, "Hf": 0.01, "Ho": 0.0, "Ti": 0.02}, "lowest_empty_state_shares": {"Si": 0.01, "O": 0.21, "Hf": 0.01, "Ho": 0.01, "Ti": 0.77}, "threshold_shift_V": 0.298, "largest_force_left_eV_per_angstrom": 0.104, "dopants": {"Ho": {"effective_coordination_number": 5.74, "oxygen_bond_angstrom": 2.303, "share_of_its_oxygens_on_Si": 0.25, "share_of_its_oxygens_on_Hf": 0.5}, "Ti": {"effective_coordination_number": 4.13, "oxygen_bond_angstrom": 1.873, "share_of_its_oxygens_on_Si": 0.23, "share_of_its_oxygens_on_Hf": 0.55}}, "Si_O_Si_bridges": 45, "oxygens_on_one_Si": 6, "O_O_bonds": 0}, "structure_from_the_learned_potentials": {"cell_angstrom": [10.5, 10.5, 29.0], "elements": "Si O Si O O O O O O Si O O Si O O O Si O O O Si O O O Si O O O O O Si O Si Si Si Si Si Si O O O O O Si Si O O O Si O O Si O Si Si O O Si O Si O O O O Si O O O O O Si O O O O Hf O O O O Hf O O Hf O Hf Hf O O O O O Hf O Hf O Hf O Hf Hf Hf O Hf O Hf O Hf O Hf O O Hf O O Hf O Hf O O O O O O Hf Hf Hf Hf O O O O Hf O O O O O O O O O Hf O O O O Ho O O Ti O O Ti Ho O O O Ti Ti Ti O O O Ti O O O", "tags": "11010110011110111000000011111010111100011100100100101001100110111001000112222112122212121111211211121212221122211211221112111221122222221111221211111111111111111111111", "positions_angstrom": [[6.845, 6.044, 11.904], [7.574, 4.66, 12.269], [9.562, 9.841, 6.541], [2.882, 9.628, 12.256], [8.583, 8.67, 5.933], [10.484, 0.434, 13.976], [2.778, 9.809, 14.93], [3.155, 3.699, 8.096], [9.185, 4.072, 5.836], [3.675, 5.604, 11.55], [3.163, 0.275, 9.884], [2.962, 1.789, 11.929], [7.482, 7.966, 9.816], [2.905, 9.26, 7.829], [2.82, 8.168, 10.141], [6.452, 2.977, 10.613], [2.402, 9.487, 9.306], [1.441, 1.63, 7.532], [7.373, 2.01, 6.016], [2.531, 6.176, 7.546], [7.741, 3.559, 6.467], [5.068, 5.57, 7.826], [2.299, 7.861, 5.606], [6.284, 1.317, 8.287], [3.555, 0.399, 11.451], [1.476, 2.982, 9.942], [8.983, 8.488, 10.22], [5.229, 5.736, 12.007], [8.391, 2.236, 12.323], [8.574, 0.166, 7.558], [8.586, 0.908, 11.431], [7.752, 3.458, 8.123], [6.163, 9.673, 11.991], [7.155, 2.361, 9.25], [7.051, 3.151, 12.188], [0.4, 2.01, 14.048], [7.122, 0.737, 7.031], [2.515, 6.272, 5.928], [0.587, 4.054, 7.552], [5.142, 0.393, 11.626], [8.291, 1.393, 9.908], [3.583, 5.61, 9.937], [2.121, 0.061, 5.628], [1.067, 1.28, 5.963], [2.344, 8.201, 11.682], [4.037, 5.784, 5.452], [10.129, 0.573, 5.628], [0.805, 9.595, 9.515], [3.575, 5.255, 8.38], [0.416, 9.106, 7.053], [6.102, 2.869, 13.504], [7.108, 8.424, 6.632], [0.701, 8.31, 11.811], [5.492, 5.781, 6.265], [1.964, 9.177, 6.503], [6.328, 8.811, 10.599], [7.62, 10.346, 12.182], [1.657, 3.068, 8.268], [7.347, 8.009, 8.191], [1.941, 2.983, 11.545], [7.254, 6.459, 10.376], [6.373, 9.893, 6.473], [5.624, 9.006, 13.336], [2.8, 4.305, 11.956], [10.319, 9.225, 10.739], [0.985, 2.749, 5.254], [1.237, 5.369, 5.38], [1.729, 1.999, 15.031], [6.233, 7.219, 5.999], [6.572, 4.59, 5.939], [0.334, 4.105, 5.951], [7.521, 7.118, 12.922], [9.644, 2.688, 14.842], [2.364, 8.238, 21.926], [0.601, 3.304, 23.741], [4.113, 7.124, 22.212], [5.858, 5.718, 21.727], [2.279, 1.57, 17.896], [1.095, 7.738, 15.772], [7.617, 0.497, 23.678], [5.828, 0.212, 19.575], [4.109, 3.308, 23.739], [0.607, 0.495, 23.684], [4.106, 1.873, 22.214], [7.6, 9.632, 19.731], [0.613, 7.121, 22.219], [9.321, 5.765, 19.511], [7.604, 3.307, 23.737], [7.733, 4.414, 20.026], [4.316, 7.433, 16.294], [9.471, 7.322, 18.06], [0.418, 4.006, 16.732], [9.355, 4.457, 23.314], [6.518, 6.075, 15.171], [6.077, 5.596, 19.713], [2.351, 0.461, 21.729], [9.336, 0.377, 19.49], [2.223, 7.046, 18.198], [7.533, 3.023, 18.494], [2.354, 4.456, 23.314], [2.4, 0.214, 19.562], [5.856, 2.989, 21.919], [0.732, 8.403, 17.671], [4.105, 5.748, 23.68], [0.602, 1.871, 22.212], [4.119, 8.556, 23.741], [7.635, 8.359, 18.095], [0.569, 9.686, 19.324], [5.858, 4.458, 23.308], [7.612, 8.557, 23.739], [5.863, 8.241, 21.917], [4.074, 8.076, 18.317], [0.544, 6.876, 20.151], [9.356, 5.717, 21.733], [2.143, 5.672, 19.648], [2.714, 9.532, 17.778], [9.366, 9.709, 23.31], [9.366, 8.239, 21.925], [2.742, 4.014, 18.624], [7.604, 1.637, 20.077], [4.812, 3.928, 16.26], [0.617, 8.554, 23.746], [4.09, 9.488, 19.903], [4.201, 2.695, 17.9], [0.792, 2.971, 18.372], [7.608, 1.873, 22.208], [5.865, 9.706, 23.309], [7.622, 6.993, 19.98], [4.133, 6.604, 19.95], [5.86, 0.464, 21.727], [7.604, 5.749, 23.686], [7.612, 7.124, 22.213], [4.109, 0.497, 23.682], [2.354, 2.985, 21.929], [9.361, 0.464, 21.722], [2.349, 5.713, 21.731], [9.405, 2.023, 18.224], [10.008, 0.17, 11.382], [5.576, 3.966, 18.761], [5.716, 9.325, 17.931], [0.607, 5.746, 23.691], [2.364, 9.706, 23.314], [0.706, 1.61, 20.064], [9.355, 2.991, 21.921], [9.142, 5.778, 15.136], [0.61, 10.133, 16.338], [8.753, 0.047, 15.478], [0.728, 2.769, 12.62], [6.64, 0.714, 15.204], [6.02, 2.428, 15.305], [7.351, 8.473, 15.953], [7.441, 3.112, 16.261], [2.478, 0.704, 16.042], [5.205, 9.414, 15.357], [9.472, 8.619, 14.506], [2.912, 6.847, 12.312], [8.885, 9.923, 17.645], [5.314, 5.845, 16.316], [9.278, 4.186, 16.006], [8.158, 7.241, 14.645], [0.418, 4.448, 19.644], [5.997, 1.593, 18.077], [4.241, 1.358, 16.144], [0.871, 9.142, 14.763], [6.031, 6.643, 17.958], [8.674, 4.679, 17.804], [4.069, 1.596, 19.895]]}, "structure_after_r2SCAN": {"cell_angstrom": [10.5, 10.5, 29.0], "elements": "Si O Si O O O O O O Si O O Si O O O Si O O O Si O O O Si O O O O O Si O Si Si Si Si Si Si O O O O O Si Si O O O Si O O Si O Si Si O O Si O Si O O O O Si O O O O O Si O O O O Hf O O O O Hf O O Hf O Hf Hf O O O O O Hf O Hf O Hf O Hf Hf Hf O Hf O Hf O Hf O Hf O O Hf O O Hf O Hf O O O O O O Hf Hf Hf Hf O O O O Hf O O O O O O O O O Hf O O O O Ho O O Ti O O Ti Ho O O O Ti Ti Ti O O O Ti O O O", "tags": "11010110011110111000000011111010111100011100100100101001100110111001000112222112122212121111211211121212221122211211221112111221122222221111221211111111111111111111111", "positions_angstrom": [[6.831, 6.104, 11.81], [7.609, 4.75, 12.181], [9.562, 9.841, 6.541], [2.942, 9.601, 12.213], [8.583, 8.67, 5.933], [10.401, 0.7, 13.754], [2.689, 10.106, 14.712], [3.155, 3.699, 8.096], [9.185, 4.072, 5.836], [3.683, 5.612, 11.531], [3.128, 0.288, 9.865], [2.797, 1.739, 11.959], [7.474, 8.008, 9.796], [2.905, 9.26, 7.829], [2.799, 8.159, 10.12], [6.428, 3.05, 10.536], [2.385, 9.485, 9.295], [1.441, 1.63, 7.532], [7.373, 2.01, 6.016], [2.531, 6.176, 7.546], [7.741, 3.559, 6.467], [5.068, 5.57, 7.826], [2.299, 7.861, 5.606], [6.284, 1.317, 8.287], [3.516, 0.425, 11.427], [1.476, 3.006, 9.919], [8.979, 8.482, 10.234], [5.23, 5.788, 11.974], [8.352, 2.314, 12.26], [8.574, 0.166, 7.558], [8.587, 0.974, 11.388], [7.752, 3.458, 8.123], [6.154, 9.775, 11.906], [7.14, 2.382, 9.218], [7.036, 3.256, 12.079], [0.283, 2.272, 13.91], [7.122, 0.737, 7.031], [2.515, 6.272, 5.928], [0.587, 4.054, 7.552], [5.111, 0.494, 11.571], [8.283, 1.433, 9.871], [3.565, 5.633, 9.926], [2.121, 0.061, 5.628], [1.067, 1.28, 5.963], [2.344, 8.195, 11.662], [4.037, 5.784, 5.452], [10.129, 0.573, 5.628], [0.789, 9.574, 9.488], [3.575, 5.255, 8.38], [0.416, 9.106, 7.053], [5.985, 3.051, 13.307], [7.108, 8.424, 6.632], [0.708, 8.392, 11.83], [5.492, 5.781, 6.265], [1.964, 9.177, 6.503], [6.335, 8.922, 10.521], [7.609, 10.435, 12.156], [1.657, 3.068, 8.268], [7.347, 8.009, 8.191], [1.926, 3.032, 11.509], [7.183, 6.493, 10.274], [6.373, 9.893, 6.473], [5.62, 9.091, 13.237], [2.901, 4.264, 11.931], [10.305, 9.252, 10.722], [0.985, 2.749, 5.254], [1.237, 5.369, 5.38], [1.59, 2.291, 14.894], [6.233, 7.219, 5.999], [6.572, 4.59, 5.939], [0.334, 4.105, 5.951], [7.491, 7.275, 12.708], [9.489, 2.881, 14.694], [2.238, 8.71, 21.577], [0.475, 3.777, 23.392], [3.987, 7.597, 21.864], [5.732, 6.19, 21.378], [2.164, 2.003, 17.611], [0.962, 8.035, 15.536], [7.491, 0.97, 23.329], [5.703, 0.67, 19.239], [3.983, 3.781, 23.39], [0.481, 0.968, 23.335], [3.98, 2.346, 21.866], [7.459, 10.09, 19.429], [0.487, 7.594, 21.87], [9.196, 6.205, 19.168], [7.478, 3.78, 23.388], [7.605, 4.869, 19.686], [4.205, 7.818, 16.013], [9.322, 7.75, 17.728], [0.317, 4.415, 16.378], [9.229, 4.93, 22.965], [6.428, 6.408, 14.979], [5.959, 6.041, 19.382], [2.225, 0.934, 21.38], [9.206, 0.834, 19.152], [2.145, 7.48, 17.884], [7.404, 3.473, 18.16], [2.229, 4.929, 22.966], [2.271, 0.665, 19.249], [5.73, 3.461, 21.57], [0.605, 8.777, 17.42], [3.979, 6.221, 23.332], [0.477, 2.343, 21.863], [3.993, 9.029, 23.392], [7.502, 8.8, 17.8], [0.445, 10.143, 19.01], [5.732, 4.931, 22.96], [7.486, 9.03, 23.39], [5.737, 8.714, 21.569], [3.967, 8.507, 18.02], [0.423, 7.349, 19.776], [9.23, 6.19, 21.385], [2.023, 6.109, 19.315], [2.606, 9.98, 17.468], [9.24, 10.182, 22.961], [9.24, 8.711, 21.577], [2.614, 4.466, 18.289], [7.464, 2.095, 19.733], [4.634, 4.3, 15.932], [0.491, 9.026, 23.398], [3.975, 9.939, 19.588], [4.058, 3.142, 17.568], [0.68, 3.41, 18.033], [7.482, 2.346, 21.859], [5.74, 10.179, 22.96], [7.498, 7.446, 19.648], [4.017, 7.055, 19.632], [5.734, 0.937, 21.378], [7.478, 6.222, 23.337], [7.486, 7.597, 21.865], [3.983, 0.97, 23.334], [2.228, 3.458, 21.58], [9.235, 0.936, 21.374], [2.223, 6.185, 21.382], [9.285, 2.48, 17.905], [9.996, 0.219, 11.302], [5.445, 4.454, 18.373], [5.589, 9.775, 17.596], [0.481, 6.218, 23.342], [2.238, 10.179, 22.966], [0.583, 2.072, 19.732], [9.229, 3.464, 21.572], [9.062, 6.094, 14.826], [0.477, 10.418, 16.073], [8.654, 0.342, 15.181], [0.634, 3.022, 12.496], [6.555, 1.012, 15.005], [5.892, 2.697, 15.109], [7.27, 8.846, 15.696], [7.298, 3.517, 15.984], [2.397, 0.971, 15.837], [5.121, 9.759, 15.153], [9.374, 8.914, 14.236], [2.876, 6.827, 12.29], [8.743, 10.376, 17.349], [5.17, 6.207, 16.064], [9.156, 4.517, 15.71], [8.067, 7.558, 14.418], [0.297, 4.908, 19.284], [5.863, 2.054, 17.736], [4.137, 1.698, 15.866], [0.767, 9.42, 14.501], [5.906, 7.109, 17.66], [8.57, 5.106, 17.469], [3.955, 2.06, 19.579]]}, "notes_on_the_results": {"known_limit": "Where our DFT code holds a lanthanide's 4f shell in the core, it uses pslibrary's PAW files with an added f projector. That projector was set by agreement with VASP, so a repeat in VASP isn't wholly independent. "}, "run_times": ["melt and quench of 2 cells with the learned potential PET-MAD, 64 runs (167 atoms): 1,998 to 6,622 s each on 4 vCPUs (AMD EPYC, Intel Xeon).", "r²SCAN relaxation in our DFT code, 128 runs (167 atoms): 124 to 1,223 s each on 16 vCPUs (AMD EPYC, Intel Xeon).", "HSE06 single point in our DFT code, 4 runs (167 atoms): 518 to 1,206 s each on 16 vCPUs (AMD EPYC, Intel Xeon)."]}